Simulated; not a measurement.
{"material": "amorphous Si₉₁H₉ at 2.364 g/cm³", "nominal_atomic_percent": {"H": 9.0, "Si": 91.0}, "how_its_cells_were_made": "Learned potentials (NEPs) cooled 6 melts of about 110 atoms (starting temperature 2000 to 2100 K) at 4.4 to 280 K/ps, at the stated density. Of several coolings of each, the amorphous one of lowest energy was annealed by the learned potential PET-MAD. The amorphous ones were 5 from NEP89 and 1 from the NEP fitted to PBEsol. VASP, in r²SCAN+rVV10 without spin, then relaxed each glass's atoms at 0 K. Springs hindered gas molecules from forming while it was hot. The density is an input. So fast a quench leaves far more dangling bonds than a real film has, and the composition may really crystallise or unmix.", "cell": "Number 5 of 6. One cell's values scatter about the glass's.", "atoms_in_the_cell": {"H": 10, "Si": 100}, "structure": {"method": "A learned potential's quench, last relaxed in r²SCAN+rVV10 by our DFT code.", "cubic_cell_side_angstrom": 12.557, "positions_angstrom": {"H": [[4.23, 11.91, 7.64], [7.09, 0.33, 10.79], [0.62, 2.17, 11.55], [3.03, 4.59, 8.74], [4.81, 2.74, 8.82], [0.98, 3.7, 8.57], [5.71, 0.95, 7.88], [5.47, 1.48, 10.47], [5.57, 4.82, 8.86], [2.16, 3.47, 10.78]], "Si": [[7.76, 2.8, 2.71], [5.02, 8.75, 2.07], [0.83, 0.73, 9.09], [4.55, 6.14, 11.46], [9.86, 6.34, 5.64], [0.79, 9.93, 2.63], [4.25, 1.55, 2.36], [3.74, 10.41, 1.01], [3.04, 9.11, 7.39], [7.75, 6.4, 4.66], [3.2, 11.34, 6.71], [12.37, 2.81, 8.93], [10.76, 4.23, 2.03], [3.19, 2.63, 4.16], [1.65, 0.5, 6.91], [5.53, 11.31, 12.37], [6.89, 4.24, 4.28], [0.8, 5.34, 4.35], [7.22, 3.7, 0.58], [8.67, 5.76, 9.64], [5.19, 3.88, 11.87], [10.01, 10.06, 4.63], [7.1, 3.32, 6.42], [11.14, 11.52, 6.06], [4.58, 4.5, 4.08], [1.98, 8.56, 4.03], [5.35, 1.77, 6.68], [3.68, 5.19, 2.06], [9.97, 8.54, 11.56], [1.73, 1.62, 12.4], [10.77, 7.34, 2.21], [4.27, 11.3, 4.64], [1.04, 3.26, 3.43], [9.02, 2.46, 7.49], [8.51, 0.55, 11.17], [12.09, 9.6, 7.12], [8.88, 2.8, 11.73], [4.82, 0.12, 10.57], [11.1, 9.52, 2.67], [0.89, 5.92, 6.57], [6.39, 10.33, 7.32], [5.49, 10.8, 9.38], [2.51, 0.18, 10.67], [0.19, 6.47, 1.22], [5.84, 3.38, 9.67], [1.37, 4.59, 11.41], [3.28, 12.05, 2.65], [11.9, 7.96, 10.47], [8.83, 6.5, 11.82], [3.49, 3.06, 0.72], [5.95, 0.31, 4.98], [7.7, 9.99, 4.61], [0.17, 0.6, 1.21], [3.81, 9.13, 9.57], [9.16, 12.1, 0.56], [7.21, 9.48, 2.4], [10.99, 6.1, 9.33], [12.36, 11.35, 12.32], [1.07, 7.58, 11.99], [4.22, 9.03, 4.19], [2.44, 6.45, 10.53], [11.77, 4.35, 10.65], [11.15, 5.79, 3.81], [1.03, 12.16, 3.1], [11.16, 3.14, 6.92], [0.16, 0.33, 5.14], [8.33, 8.97, 7.88], [1.22, 8.24, 6.25], [4.59, 7.91, 6.16], [1.56, 9.7, 0.33], [6.43, 0.95, 2.84], [11.74, 2.36, 4.69], [8.74, 9.83, 10.09], [6.17, 5.23, 7.35], [3.06, 2.34, 6.47], [8.4, 7.33, 2.51], [6.66, 9.67, 11.08], [11.27, 5.41, 7.18], [10.54, 1.4, 0.97], [9.39, 0.1, 7.28], [0.14, 9.82, 9.35], [1.9, 6.58, 2.79], [10.45, 10.22, 0.55], [2.1, 10.38, 10.58], [10.13, 8.53, 6.41], [5.11, 6.69, 1.04], [7.59, 11.79, 6.09], [11.84, 11.83, 10.07], [10.02, 2.28, 3.02], [5.64, 7.76, 10.2], [7.33, 6.02, 0.93], [8.23, 3.43, 9.55], [7.11, 11.68, 1.52], [7.12, 7.03, 8.48], [2.63, 4.54, 7.3], [4.26, 5.64, 6.08], [0.41, 4.1, 1.22], [6.83, 8.27, 6.0], [10.19, 4.64, 12.35], [9.59, 11.96, 9.51]]}}, "density": {"method": "It's an input.", "g_per_cm3": 2.36}, "pressure": {"method": "The static pressure at that density, in r²SCAN+rVV10 by our DFT code.", "known_error": "It was within 1.5 GPa of VASP's in 19 films. It depends on the quench, and isn't a prediction of a deposited film's stress.", "gpa": 3.6}, "thermal_conductivity": {"method": "Calculated by the harmonic theory of Allen and Feldman, in r²SCAN+rVV10 without spin, by our plane-wave PAW DFT code. That relaxed the cell's atoms again at its volume, to 0.003 eV/Å, and found its force constants by perturbation theory, at 500 eV and the k-point (¼, ¼, ¼). They were interpolated to 4×4×4 wavevectors. The long-ranged forces of the Born charges are left out in this cell, where the filled and empty levels at that k-point, which may be a defect's, lie within 0.5 eV, and the levels there are smeared by 0.05 eV. A mode's diffusivity sums its couplings to the others by the heat flux, and we gave that sum's delta function a Gaussian's standard deviation of 1.1 meV, which is four spacings of the lower half of the modes. The modes have Bose–Einstein statistics, and the structure is frozen at every temperature. Anharmonicity, the long free paths of sound waves, any electrons' heat and a film's interfaces are left out.", "known_error": "It failed its check, and can read far too low. For 17 films of silicon nitride, silicon and carbon at room temperature, it gave a median 0.7 of the measured value, and 0.4 to 1.0 for eight in ten. It told them apart no better than one constant does. Hydrogenated silicon came out at a third of the measured value, and a bulk diamond-like carbon at under a tenth. Three carbon films read 0.8 to 1.5 at room temperature, and 0.4 to 0.9 at 100 K.", "cautions": ["Some of these results are doubtful; see the notes after them."], "at_300_k_w_per_m_k": 0.719, "along_x_y_and_z_at_300_k_w_per_m_k": [0.732, 0.714, 0.711], "by_temperature_w_per_m_k": {"100 K": 0.425, "150 K": 0.561, "200 K": 0.641, "250 K": 0.689, "300 K": 0.719, "400 K": 0.753, "500 K": 0.77, "600 K": 0.78}, "notes_on_the_results": {"cautions": ["In this cell, halving or doubling the Gaussian changes the value at 100 K by 11%."]}}, "run_times": ["r²SCAN+rVV10 relaxation, perturbation theory and Allen–Feldman sums in our DFT code (110 atoms): 1,610 s on 16 vCPUs (AMD EPYC)."]}